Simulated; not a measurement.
{"formula": "C20H26Cl6N6O4Pu", "space_group": "P-1", "property": "refractive index and optical absorption", "method": {"name": "r²SCAN with spin–orbit coupling, by independent particles, with the shift that would give HSE06's gap without the coupling, and without excitons, local fields or phonons", "program": "dft", "known_error": "In our tests it missed 15 measured gaps of compounds of Tl, Pb or Bi by 0.4 eV on average, mostly too low, and eight refractive indices were 4% too high."}, "notes": ["Each transition is smeared by 0.1 eV, which limits how well an onset is placed.", "The onsets rest on HSE06's gap, which is too narrow in such crystals, and leave out excitons, which lower a real edge and so take back much of that error, or reverse it. In our two tests, that gap lay 0.3 and 0.4 eV above the measured edge of absorption.", "The remaining notes are on the crystal's structure and ground state.", "The ground state's two gaps alone don't show whether spin–orbit coupling has inverted the bands.", "With spin–orbit coupling a gap in r²SCAN+rVV10 is usually too narrow, unless the bands are inverted, so it needn't be nearer the real one than the gap without."], "caution": "Some of these results are doubtful; see the notes after them.", "values": {"refractive_index_at_long_wavelengths": 1.74, "electronic_permittivity": 3.04, "refractive_index_at_589_nm": 1.78, "refractive_index_at_589_nm_by_polarisation": {"at 15° from a": 1.6, "at 34° from b": 1.78, "at 50° from c": 1.95}, "birefringence_at_long_wavelengths": 0.319, "birefringence_at_589_nm": 0.354, "abbe_number": null, "onset_of_direct_absorption_at_1_per_μm_eV": 3.98, "onset_above_band_gap_eV": 1.48, "onset_of_direct_absorption_at_10_per_μm_eV": 5.31, "direct_absorption_at_589_nm_per_μm": 0, "efficiency_of_an_ideal_solar_cell_0.5_μm_thick_by_direct_absorption_percent": 0.5}, "structure": {"cell": {"a": 6.894, "b": 9.667, "c": 11.393, "alpha": 72.03, "beta": 72.38, "gamma": 77.76}, "sites": [["N", "2i", 0.2384, 0.0153, 0.4317], ["N", "2i", 0.2938, 0.5863, 0.6442], ["N", "2i", 0.3272, 0.3751, 0.012], ["H", "2i", 0.1414, 0.3221, 0.6252], ["H", "2i", 0.1522, 0.7048, 0.8535], ["H", "2i", 0.1895, 0.5638, 0.0686], ["H", "2i", 0.1956, 0.9383, 0.2914], ["H", "2i", 0.2181, 0.6788, 0.4203], ["H", "2i", 0.2314, 0.1242, 0.3765], ["H", "2i", 0.2397, 0.3581, 0.4772], ["H", "2i", 0.286, 0.0806, 0.5763], ["H", "2i", 0.2927, 0.512, 0.5958], ["H", "2i", 0.3283, 0.8303, 0.7125], ["H", "2i", 0.332, 0.3236, 0.105], ["H", "2i", 0.4281, 0.3121, 0.7278], ["H", "2i", 0.4521, 0.1876, 0.9504], ["Pu", "1a", 0, 0, 0], ["C", "2i", 0.221, 0.9069, 0.3859], ["C", "2i", 0.2279, 0.5934, 0.8672], ["C", "2i", 0.234, 0.7646, 0.4581], ["C", "2i", 0.2437, 0.5165, 0.9878], ["C", "2i", 0.2705, 0.7303, 0.58], ["C", "2i", 0.2716, 0.9869, 0.5477], ["C", "2i", 0.2903, 0.8466, 0.6237], ["C", "2i", 0.3009, 0.5222, 0.7687], ["C", "2i", 0.3782, 0.3725, 0.7996], ["C", "2i", 0.3914, 0.3018, 0.9215], ["O", "2i", 0.0668, 0.1081, 0.0754], ["O", "2i", 0.2617, 0.3555, 0.5592], ["Cl", "2i", 0.0792, 0.7668, 0.1832], ["Cl", "2i", 0.2295, 0.3418, 0.3005], ["Cl", "2i", 0.3815, 0.9661, 0.8622]], "relaxed_in": "r²SCAN+rVV10", "starting_structure": "a measured one from the Crystallography Open Database"}, "ground_state": {"method": "r²SCAN+rVV10", "program": "dft", "energy_above_hull_meV_per_atom": 234, "magnetic_order": "none"}, "notes_on_the_results": {"notes": ["Every transition is moved up by 2.20 eV, which without the coupling would make the least direct gap 2.71 eV, as in HSE06. The coupling narrows r²SCAN's least direct gap by 0.21 eV, to 0.30 eV, which the shift makes 2.50 eV. It narrows r²SCAN's band gap by 0.21 eV, and the same change turns the 2.71 eV in HSE06 into 2.50 eV.", "Direct absorption that is under 1 per μm, but can still matter in a thick piece, begins at the least direct gap of 2.50 eV.", "Some polarisation reaches 1 per μm at 3.55 eV, but from 3.66 to 3.88 eV none does, and only at 5.53 eV do they all. The first polarisation lies at 55° from b and the last at 35° from b, 89° apart. In between, the strongest absorption falls back to 0.29 per μm, at 3.78 eV.", "Up to 10 eV, the mean ε₂, smoothed by 0.1 eV, has peaks of 0.44 at 4.3 eV, 5.9 at 5.6 eV, 2.1 at 7.8 eV and 1.8 at 9.4 eV.", "The mean index rises by 0.0265 from 656 to 486 nm, for an Abbe number of 29.5, which doesn't count, since the crystal absorbs at or near those wavelengths.", "Sunlight (AM1.5G) offers 6.2 mA/cm² above the band gap of 2.50 eV, of which a film 500 nm thick on a mirror, with no reflection at its front, absorbs 0.3. With only the radiative loss of a perfect absorber with that gap, a film's efficiency would be 0.5%. That is as uncertain as the absorption near the edge.", "Without the coupling, by the same functional and shift, absorption would reach 1 per μm at 4.21 eV, which is 1.50 eV above its band gap of 2.71 eV; the spread between polarisations would be 1.87 eV; the index at 589 nm would be 1.78; a film's efficiency would be 0.2%.", "Local fields, which are strong in a molecule or a molecular ion, would lower the index most along its bonds, and can halve the birefringence, though they hardly changed a carbonate's. The shift exceeds the unshifted direct gap with the coupling, so the strength of the absorption near the edge is uncertain. r²SCAN misplaces the f levels of Pu, so the transitions from or to them are unreliable.", "A weaker band lies below the main absorption, and the onset at 1 per μm may be either's.", "HSE06's own gap with the coupling is 2.34 eV, where this spectrum takes 2.50.", "The remaining notes are on the crystal's structure and ground state.", "In our tests on crystals of molecules, so narrow a gap in r²SCAN+rVV10 was typically 25 to 40% narrower than HSE06's, which may itself be too narrow."]}, "run_times": {"this_property": ["r²SCAN single point, 2 runs (63 atoms): 28 s (18 k-points) and 1.8 min (72 k-points) on 16 vCPUs (Intel Xeon).", "r²SCAN single point with band energies, 2 runs (63 atoms, 45 k-points): 92 s (bands at 37 k-points) and 2.2 min (bands at 101 k-points) on 16 vCPUs (Intel Xeon).", "HSE06 single point with band energies (63 atoms, 18 k-points, bands at 7 k-points): 11 min on 32 vCPUs (Intel Xeon).", "r²SCAN+SOC single point with band energies (63 atoms, 24 k-points, with a search for the band edges over many further k-points): 1.9 h on 16 vCPUs (Intel Xeon).", "r²SCAN+SOC ground state and band symmetries (63 atoms, 4×4×4 k-mesh): 14 min on 16 vCPUs (Intel Xeon).", "r²SCAN+SOC single point with independent-particle optics (63 atoms, 18 k-points, 144-point k-mesh for the optics, 344 empty bands): 54 min on 32 vCPUs (Intel Xeon).", "r²SCAN single point with independent-particle optics, 2 runs (63 atoms, 172 empty bands): 8.1 min (18 k-points, 144-point k-mesh for the optics) and 45 min (60 k-points, k·p interpolation between the k-points) on 16 vCPUs (Intel Xeon).", "Together these used 85 vCPU-hours."]}}